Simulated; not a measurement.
{"material": "amorphous SiO₂/largely crystalline HfO₂ with an oxide layer of 50% Tl and 50% Y", "family": "dipole layers between amorphous silica and largely crystalline hafnia", "design": {"dopant": "Y", "codopant": "Tl", "share": 50}, "added_cations_1e14_per_cm2": {"Tl": 3.63, "Y": 3.63}, "method": "Learned potentials made this structure. NEP89 quenched the two films, and PET-MAD relaxed them, and then, with every mass set to 25 u, melted the middle of the stack at 5000 K, held it at 3200 K for 4.5 ps, cooled it to 1400 K in 9 ps and then to 100 K, and relaxed it. r²SCAN at 500 eV (PAW, Γ point, dipole correction) then relaxed it for up to 12 steps, towards 0.12 eV/Å. Atoms tagged 0 stayed where the potentials put them, and those tagged 2 moved as one body. The undoped stacks' and crystalline oxides' values were calculated beforehand in the DFT code, with the same PAW files. A threshold shift is the vacuum step of a blank, which is the same stack with a layer of HfO₂, less this stack's.", "check_against_measurements": "This method missed its check: for six elements, differences between mean shifts were 0.32 V off, where 0.25 was allowed and predicting no change gives 0.44. That supports a large change's direction, and not its size. The other quantities are unchecked. No measured shift was compared for Tl. Measured with Y alone, in other stacks: −0.14 V for 0.1 nm of its oxide, and −0.22 V for 0.7 nm (Zheng et al., IEEE Transactions on Electron Devices, 2022).", "limits": "There is no silicon channel, gate metal or fixed charge, and the layer was put at the interface by hand. The potentials have no explicit long-range electrostatics. PET-MAD's energies favour large dipoles more than r²SCAN's do, so it probably exaggerates differences between layers. The slab's free faces can set its gap. The melt's height is fixed by an assumed volume for each oxide, which the added thickness mostly repeats.", "note": "This is one small glass. Its step scatters from glass to glass by 0.6 to 1.2 V, depending on the layer, so only the mean of many is a prediction. A state's shares are as the DFT code divides it among the atoms, and another division would give other shares.", "zero_of_the_shifts": "The blank only adds HfO₂ to HfO₂, which should shift nothing, yet its vacuum step lies 0.26 ± 0.05 V from that of the stack with no layer, for an unknown cause. So the zero of these shifts is unsure by about that much, and those from the blank were mostly more negative than the measured ones.", "threshold_shift_of_all_cells_V": {"mean": -0.823, "standard_error": 0.08, "cells": 124, "mean_from_the_stack_with_no_layer": -0.56}, "r2SCAN": {"vacuum_step_hafnia_less_silica_eV": -1.661, "slab_gap_eV": 3.171, "highest_filled_state_shares": {"Si": 0.02, "O": 0.5, "Hf": 0.02, "Tl": 0.46, "Y": 0.01}, "lowest_empty_state_shares": {"Si": 0.0, "O": 0.4, "Hf": 0.6, "Tl": 0.0, "Y": 0.0}, "threshold_shift_V": 0.269, "largest_force_left_eV_per_angstrom": 0.093, "dopants": {"Tl": {"effective_coordination_number": 2.65, "oxygen_bond_angstrom": 2.506, "share_of_its_oxygens_on_Si": 0.7, "share_of_its_oxygens_on_Hf": 0.5}, "Y": {"effective_coordination_number": 5.19, "oxygen_bond_angstrom": 2.256, "share_of_its_oxygens_on_Si": 0.28, "share_of_its_oxygens_on_Hf": 0.89}}, "Si_O_Si_bridges": 41, "oxygens_on_one_Si": 14, "O_O_bonds": 0}, "structure_from_the_learned_potentials": {"cell_angstrom": [10.5, 10.5, 29.0], "elements": "Si O O O O O O O O O Si Si O Si O O O O O Si O O Si Si Si O O Si O O O O O Si Si Si Si O O O Si O Si O O Si O Si O O O O O O O Si Si O O Si O Si Si O O Si O O O O O Si Hf Hf O Hf Hf O O O Hf O Hf O O O O O O O O O O O Hf Hf O O O O O O O O O O O Hf O O O Hf O Hf Hf O Hf O O Hf O Hf Hf O O Hf O O Hf O O Hf Hf O Hf O O O Hf O Hf O O Hf O Tl Y Y O O Tl O O Tl Y O O O Y Tl", "tags": "0100100000001111101000011001101000111101010101101010101100100110000111101112121222122222222111221122211212211212121112121222111221112121111212211111111111111111", "positions_angstrom": [[1.001, 0.464, 6.186], [0.288, 8.899, 9.912], [0.733, 9.462, 5.56], [10.414, 1.648, 5.845], [2.183, 0.831, 18.58], [9.079, 9.995, 8.524], [3.467, 5.588, 7.399], [7.79, 6.24, 5.198], [2.524, 7.428, 5.573], [0.857, 7.606, 7.511], [3.625, 1.691, 6.65], [9.263, 5.832, 5.781], [1.698, 7.796, 14.061], [5.916, 9.362, 11.414], [6.885, 2.996, 12.914], [9.224, 4.072, 12.421], [8.502, 7.234, 10.205], [1.061, 4.887, 7.748], [1.373, 10.373, 12.412], [0.24, 6.236, 8.141], [2.949, 3.075, 7.137], [9.174, 3.035, 7.878], [0.988, 7.881, 5.909], [7.75, 3.695, 11.817], [3.627, 3.062, 10.6], [4.939, 6.402, 5.25], [7.831, 2.153, 5.82], [1.168, 1.255, 11.581], [0.311, 6.348, 9.745], [4.55, 7.909, 7.33], [4.808, 2.206, 9.826], [6.599, 3.22, 7.878], [0.977, 0.293, 7.792], [2.572, 4.368, 8.011], [10.221, 3.393, 13.515], [0.071, 10.309, 9.097], [10.054, 7.562, 10.534], [7.262, 9.346, 10.459], [10.41, 6.859, 5.188], [5.243, 8.003, 11.886], [3.802, 6.824, 6.365], [7.882, 2.818, 10.382], [9.294, 2.764, 6.254], [7.952, 4.972, 9.155], [5.089, 1.95, 5.982], [7.363, 6.09, 10.129], [2.882, 4.081, 9.549], [7.906, 3.385, 8.855], [7.29, 0.295, 15.42], [3.947, 0.714, 7.883], [6.353, 10.155, 12.818], [9.305, 6.053, 7.405], [0.263, 0.948, 10.238], [6.349, 5.993, 7.36], [2.553, 1.912, 11.067], [7.319, 9.799, 14.094], [7.565, 9.588, 8.854], [6.233, 4.165, 5.423], [10.2, 7.623, 12.114], [6.339, 5.727, 5.754], [6.504, 0.295, 8.628], [5.009, 0.729, 9.17], [3.608, 0.486, 19.27], [2.498, 0.951, 5.738], [7.126, 8.416, 7.835], [6.422, 2.822, 6.291], [9.533, 4.225, 5.529], [9.405, 2.639, 14.76], [5.978, 6.839, 9.608], [4.187, 3.91, 11.812], [4.8, 10.177, 10.44], [5.906, 7.376, 8.065], [1.735, 2.82, 19.7], [8.898, 2.975, 19.651], [10.364, 9.138, 15.402], [8.822, 7.041, 23.383], [5.42, 7.966, 19.554], [1.818, 8.296, 21.798], [3.686, 9.515, 19.987], [1.821, 0.321, 21.993], [3.57, 9.708, 22.282], [5.32, 8.296, 21.8], [3.556, 5.246, 18.335], [0.074, 5.892, 23.806], [3.57, 3.085, 23.753], [8.821, 5.569, 21.997], [0.071, 8.331, 23.755], [5.319, 3.045, 21.797], [7.067, 3.084, 23.753], [7.07, 8.334, 23.758], [3.572, 0.645, 23.807], [8.878, 8.938, 17.952], [3.516, 4.186, 20.122], [1.382, 8.788, 17.855], [3.571, 4.456, 22.282], [0.071, 9.706, 22.285], [7.289, 6.182, 16.546], [7.09, 5.236, 11.492], [0.071, 3.083, 23.751], [7.07, 0.644, 23.812], [1.821, 3.046, 21.797], [4.934, 0.958, 18.445], [0.12, 4.044, 20.217], [3.571, 5.894, 23.809], [7.276, 6.81, 19.522], [8.82, 8.296, 21.8], [5.323, 0.32, 21.993], [0.338, 8.99, 13.372], [3.27, 6.911, 19.523], [5.32, 5.57, 21.994], [1.918, 3.915, 17.986], [7.07, 9.706, 22.287], [7.026, 9.345, 20.097], [1.822, 7.041, 23.38], [5.43, 2.693, 19.731], [8.897, 10.081, 13.619], [1.834, 7.719, 16.024], [8.82, 0.32, 21.998], [0.702, 0.956, 16.334], [5.321, 1.791, 23.38], [10.462, 6.881, 19.639], [8.82, 1.792, 23.382], [5.32, 7.041, 23.383], [7.069, 5.895, 23.807], [10.473, 1.695, 19.364], [0.223, 0.08, 18.087], [7.222, 1.734, 19.498], [0.071, 0.644, 23.807], [1.822, 1.793, 23.38], [0.132, 6.425, 16.416], [0.068, 9.496, 20.112], [1.56, 7.971, 19.692], [7.069, 4.457, 22.282], [5.293, 3.92, 18.117], [0.072, 4.457, 22.281], [5.249, 6.405, 18.175], [7.046, 4.166, 20.146], [5.686, 8.852, 17.822], [8.854, 8.06, 19.754], [1.823, 5.571, 21.99], [6.981, 5.213, 18.24], [3.567, 8.335, 23.752], [8.82, 3.046, 21.798], [9.39, 0.784, 15.401], [3.598, 1.712, 20.342], [3.216, 7.549, 10.756], [7.033, 0.068, 18.022], [0.197, 4.299, 16.475], [8.75, 4.098, 17.982], [0.48, 2.243, 12.648], [5.185, 5.668, 13.156], [3.09, 6.199, 16.581], [0.656, 4.358, 14.377], [4.902, 2.08, 13.372], [8.854, 7.635, 16.148], [3.539, 8.776, 15.874], [7.076, 8.325, 14.764], [8.939, 0.93, 17.361], [5.231, 7.512, 16.142], [3.231, 0.704, 15.85]]}, "structure_after_r2SCAN": {"cell_angstrom": [10.5, 10.5, 29.0], "elements": "Si O O O O O O O O O Si Si O Si O O O O O Si O O Si Si Si O O Si O O O O O Si Si Si Si O O O Si O Si O O Si O Si O O O O O O O Si Si O O Si O Si Si O O Si O O O O O Si Hf Hf O Hf Hf O O O Hf O Hf O O O O O O O O O O O Hf Hf O O O O O O O O O O O Hf O O O Hf O Hf Hf O Hf O O Hf O Hf Hf O O Hf O O Hf O O Hf Hf O Hf O O O Hf O Hf O O Hf O Tl Y Y O O Tl O O Tl Y O O O Y Tl", "tags": "0100100000001111101000011001101000111101010101101010101100100110000111101112121222122222222111221122211212211212121112121222111221112121111212211111111111111111", "positions_angstrom": [[1.001, 0.464, 6.186], [0.288, 8.91, 9.951], [0.733, 9.462, 5.56], [10.414, 1.648, 5.845], [2.595, 0.74, 18.108], [9.079, 9.995, 8.524], [3.467, 5.588, 7.399], [7.79, 6.24, 5.198], [2.524, 7.428, 5.573], [0.857, 7.606, 7.511], [3.625, 1.691, 6.65], [9.263, 5.832, 5.781], [2.045, 7.74, 13.602], [5.957, 9.352, 11.393], [6.99, 3.171, 12.945], [9.406, 4.064, 12.234], [8.527, 7.259, 10.097], [1.061, 4.887, 7.748], [1.671, 10.346, 12.173], [0.24, 6.236, 8.141], [2.949, 3.075, 7.137], [9.174, 3.035, 7.878], [0.988, 7.881, 5.909], [7.866, 3.754, 11.772], [3.683, 3.135, 10.562], [4.939, 6.402, 5.25], [7.831, 2.153, 5.82], [1.25, 1.238, 11.488], [0.333, 6.336, 9.742], [4.55, 7.909, 7.33], [4.819, 2.199, 9.819], [6.599, 3.22, 7.878], [0.977, 0.293, 7.792], [2.572, 4.368, 8.011], [10.423, 3.429, 13.324], [0.074, 10.298, 9.084], [10.058, 7.54, 10.508], [7.287, 9.315, 10.434], [10.41, 6.859, 5.188], [5.343, 8.04, 12.013], [3.802, 6.824, 6.365], [7.885, 2.818, 10.384], [9.294, 2.764, 6.254], [7.946, 4.969, 9.139], [5.089, 1.95, 5.982], [7.389, 6.115, 10.095], [2.924, 4.144, 9.54], [7.906, 3.385, 8.855], [7.635, 0.376, 15.156], [3.947, 0.714, 7.883], [6.562, 10.24, 12.683], [9.305, 6.053, 7.405], [0.288, 0.967, 10.192], [6.349, 5.993, 7.36], [2.539, 2.08, 11.05], [7.642, 9.874, 13.849], [7.565, 9.588, 8.854], [6.233, 4.165, 5.423], [10.158, 7.539, 12.096], [6.339, 5.727, 5.754], [6.504, 0.295, 8.628], [5.009, 0.715, 9.166], [4.02, 0.405, 18.803], [2.498, 0.951, 5.738], [7.126, 8.416, 7.835], [6.422, 2.822, 6.291], [9.533, 4.225, 5.529], [9.636, 2.872, 14.686], [5.988, 6.846, 9.616], [4.32, 3.991, 11.726], [4.829, 10.173, 10.444], [5.906, 7.376, 8.065], [2.152, 2.726, 19.224], [9.314, 2.858, 19.158], [10.762, 9.106, 15.043], [9.248, 6.947, 22.889], [5.864, 7.87, 19.066], [2.244, 8.201, 21.304], [4.104, 9.43, 19.506], [2.247, 0.226, 21.499], [3.997, 9.613, 21.788], [5.746, 8.201, 21.306], [3.988, 5.154, 17.845], [0.5, 5.797, 23.312], [3.996, 2.99, 23.259], [9.247, 5.474, 21.503], [0.497, 8.237, 23.261], [5.745, 2.95, 21.303], [7.493, 2.989, 23.259], [7.496, 8.239, 23.264], [3.998, 0.55, 23.313], [9.313, 8.906, 17.497], [3.978, 4.09, 19.63], [1.806, 8.717, 17.391], [3.997, 4.362, 21.788], [0.497, 9.612, 21.791], [7.713, 6.105, 16.061], [7.223, 5.289, 11.489], [0.497, 2.989, 23.257], [7.496, 0.55, 23.318], [2.247, 2.952, 21.303], [5.338, 0.889, 17.978], [0.543, 3.95, 19.722], [3.998, 5.799, 23.315], [7.727, 6.725, 18.999], [9.246, 8.201, 21.306], [5.749, 0.226, 21.499], [0.619, 8.952, 13.075], [3.681, 6.808, 19.041], [5.746, 5.476, 21.5], [2.348, 3.828, 17.527], [7.496, 9.612, 21.793], [7.461, 9.246, 19.626], [2.248, 6.946, 22.886], [5.827, 2.626, 19.239], [9.191, 10.174, 13.329], [2.229, 7.656, 15.58], [9.246, 0.225, 21.504], [1.073, 0.956, 15.876], [5.747, 1.697, 22.886], [10.892, 6.799, 19.146], [9.247, 1.697, 22.888], [5.746, 6.947, 22.889], [7.495, 5.8, 23.313], [10.912, 1.59, 18.945], [0.62, -0.006, 17.632], [7.618, 1.653, 19.06], [0.497, 0.55, 23.313], [2.248, 1.699, 22.886], [0.523, 6.409, 16.005], [0.495, 9.408, 19.631], [1.989, 7.883, 19.208], [7.495, 4.363, 21.788], [5.712, 3.832, 17.598], [0.498, 4.362, 21.787], [5.67, 6.325, 17.689], [7.449, 4.089, 19.65], [6.103, 8.785, 17.365], [9.285, 7.976, 19.271], [2.25, 5.477, 21.496], [7.396, 5.118, 17.733], [3.993, 8.24, 23.258], [9.246, 2.951, 21.304], [9.753, 0.92, 15.028], [4.008, 1.612, 19.891], [3.299, 7.181, 11.166], [7.442, 0.011, 17.572], [0.592, 4.293, 16.124], [9.182, 4.035, 17.536], [0.446, 2.013, 12.675], [5.438, 5.259, 13.286], [3.452, 6.13, 16.128], [1.034, 4.342, 13.989], [5.074, 1.863, 13.024], [9.235, 7.582, 15.706], [3.914, 8.726, 15.435], [7.443, 8.389, 14.476], [9.363, 0.936, 17.0], [5.628, 7.485, 15.659], [3.593, 0.657, 15.51]]}, "run_times": ["melt and quench of 2 cells with the learned potential PET-MAD, 64 runs (160 atoms): 2,143 to 5,660 s each on 4 vCPUs (AMD EPYC, Intel Xeon).", "r²SCAN relaxation, 124 runs (160 atoms): 97 to 1,588 s each on 16 vCPUs (AMD EPYC, Intel Xeon).", "HSE06 single point, 4 runs (160 atoms): 531 to 1,010 s each on 16 vCPUs (AMD EPYC, Intel Xeon)."]}